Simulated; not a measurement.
{"series": "Reductive elimination of H–tBu from MH2(tBu), in the gas", "what_changes": "the central atom, M", "about": "These values are gathered from the members' own records, and the series may have further members that aren't given here. A pair of members is compared in the methods that have both. The methods disagree on it if two put it in opposite orders, each by more than any stated margin, and it's otherwise too close to tell if one is within that margin. Signs are counted likewise. A percentage is null where the mean size is within the margin. Agreement between methods doesn't show that they're right.", "quantities": [{"quantity": "the reaction's enthalpy at 298 K, in kJ/mol", "methods_and_checks": ["Single points, in Gaussian bases, on PBE0-D3(BJ) structures, with shared vibrational and spin–orbit terms. CCSD(T) is in a triple-zeta basis, with MP2's correction to quadruple zeta. A member may never have been made. The check that follows covers only the members that are marked as within it. On 16 measured enthalpies of reductive elimination (of H2, CH4, SiH4 or a halogen, mostly from groups 13 and 14), ωB97M-V is off by a mean of 11 kJ/mol (3.7%), and passes the marks that were set beforehand."], "members": [{"member": "BH2(tBu)", "note": "The DFT code warned of BH in r²SCAN-D4 (unstable start), so that method's value is less sure.", "ωB97M-V": 346.2, "PBE0-D3(BJ)": 365.8, "r²SCAN-D4": 365.6, "ωB97M(2)": 349.5, "CCSD(T)": 326.5}, {"member": "AlH2(tBu)", "ωB97M-V": 84.7, "PBE0-D3(BJ)": 93.4, "r²SCAN-D4": 107.0, "ωB97M(2)": 84.9, "CCSD(T)": 83.0}, {"member": "GaH2(tBu)", "ωB97M-V": 27.6, "PBE0-D3(BJ)": 36.1, "r²SCAN-D4": 46.7, "ωB97M(2)": 34.4, "CCSD(T)": 29.4}, {"member": "InH2(tBu)", "note": "In ωB97M-V, the saddle is a mixture of spins (⟨S²⟩ is 0.78, against 0.00 for a pure singlet), and its energy isn't corrected for that. Its own record has more doubts.", "ωB97M-V": -35.9, "PBE0-D3(BJ)": -37.0, "r²SCAN-D4": -31.7, "ωB97M(2)": -38.8, "CCSD(T)": -46.9}, {"member": "PH2(tBu)", "ωB97M-V": 203.1, "PBE0-D3(BJ)": 194.1, "r²SCAN-D4": 187.4, "ωB97M(2)": 198.3, "CCSD(T)": 189.4}, {"member": "AsH2(tBu)", "ωB97M-V": 123.2, "PBE0-D3(BJ)": 128.5, "r²SCAN-D4": 125.3, "ωB97M(2)": 132.6, "CCSD(T)": 126.6}, {"member": "SbH2(tBu)", "ωB97M-V": 61.3, "PBE0-D3(BJ)": 65.7, "r²SCAN-D4": 59.3, "ωB97M(2)": 68.1, "CCSD(T)": 64.5}, {"member": "BiH2(tBu)", "note": "BiH has a degenerate ground state, whose spin–orbit lowering (about 30 kJ/mol to first order) is treated only roughly, and may be missed in part or wholly. Every method shares that error.", "ωB97M-V": -25.6, "PBE0-D3(BJ)": -18.4, "r²SCAN-D4": -25.1, "ωB97M(2)": -20.2, "CCSD(T)": -19.3}], "agreement": {"margin": 4.0, "all methods": {"on_each_member's_sign": {"agree": 8, "disagree": 0}, "on_each_pair's_order": {"agree": 28, "disagree": 0}}, "PBE0-D3(BJ) against ωB97M-V": {"on_each_member's_sign": {"agree": 8, "disagree": 0}, "on_each_pair's_order": {"agree": 28, "disagree": 0}, "mean_difference": 5.45, "mean_absolute_difference_as_percent_of_the_mean_size": 7.0, "mean_absolute_difference_in_changes_between_members_as_percent_of_their_mean_size": 6.4}, "r²SCAN-D4 against ωB97M-V": {"on_each_member's_sign": {"agree": 8, "disagree": 0}, "on_each_pair's_order": {"agree": 28, "disagree": 0}, "mean_difference": 6.24, "mean_absolute_difference_as_percent_of_the_mean_size": 9.4, "mean_absolute_difference_in_changes_between_members_as_percent_of_their_mean_size": 10.4}, "ωB97M(2) against ωB97M-V": {"on_each_member's_sign": {"agree": 8, "disagree": 0}, "on_each_pair's_order": {"agree": 28, "disagree": 0}, "mean_difference": 3.03, "mean_absolute_difference_as_percent_of_the_mean_size": 4.4, "mean_absolute_difference_in_changes_between_members_as_percent_of_their_mean_size": 4.1}, "CCSD(T) against ωB97M-V": {"on_each_member's_sign": {"agree": 8, "disagree": 0}, "on_each_pair's_order": {"agree": 28, "disagree": 0}, "mean_difference": -3.92, "mean_absolute_difference_as_percent_of_the_mean_size": 6.7, "mean_absolute_difference_in_changes_between_members_as_percent_of_their_mean_size": 7.6}}}, {"quantity": "the saddle point's enthalpy over the separate reactants at 298 K, in kJ/mol", "methods_and_checks": ["Single points, in Gaussian bases, on PBE0-D3(BJ) structures, with shared vibrational and spin–orbit terms. CCSD(T) is in a triple-zeta basis, with MP2's correction to quadruple zeta. A member may never have been made. The check that follows covers only the members that are marked as within it. A check on 9 measured activation energies (of β-hydride elimination from alkyls of B, Al and Ga, and of the decay of SiH4, Si2H6 and GeH4) missed its marks, as only 5 gave a saddle in PBE0. With ωB97M-V added for such saddles, 9 of the same cases give one, and ωB97M-V is off by a mean of 10 kJ/mol (6.3%), and most on Si2H6, whose saddle lies under its products. Its changes between like molecules are 83% off, and too few are clear for a verdict."], "members": [{"member": "AlH2(tBu)", "ωB97M-V": 240.2, "PBE0-D3(BJ)": 212.4, "r²SCAN-D4": 198.8, "ωB97M(2)": 240.7, "CCSD(T)": 229.7}, {"member": "GaH2(tBu)", "note": "PBE0-D3(BJ) gave no saddle here that could be followed down to both sides, so for this barrier the structures and vibrations of the saddle and the reactants are ωB97M-V's.", "ωB97M-V": 234.6, "PBE0-D3(BJ)": 211.9, "r²SCAN-D4": 195.5, "ωB97M(2)": 232.4, "CCSD(T)": 216.4}, {"member": "InH2(tBu)", "note": "PBE0-D3(BJ) gave no saddle here that could be followed down to both sides, so for this barrier the structures and vibrations of the saddle and the reactants are ωB97M-V's. In ωB97M-V, the saddle is a mixture of spins (⟨S²⟩ is 0.78, against 0.00 for a pure singlet), and its energy isn't corrected for that. The DFT code warned of the saddle in CCSD(T) (other roots), so that method's value is less sure.", "ωB97M-V": 202.2, "PBE0-D3(BJ)": 179.0, "r²SCAN-D4": 160.7, "ωB97M(2)": 210.0, "CCSD(T)": 187.3}, {"member": "AsH2(tBu)", "note": "The saddle is a singlet, and leads to products of that spin or to their complex. Reaching the triplet product needs a change of spin, and a saddle in that spin may lie lower.", "ωB97M-V": 200.7, "PBE0-D3(BJ)": 198.0, "r²SCAN-D4": 195.9, "ωB97M(2)": 203.3, "CCSD(T)": 201.8}, {"member": "SbH2(tBu)", "note": "The saddle is a singlet, and leads to products of that spin or to their complex. Reaching the triplet product needs a change of spin, and a saddle in that spin may lie lower.", "ωB97M-V": 180.2, "PBE0-D3(BJ)": 172.2, "r²SCAN-D4": 167.6, "ωB97M(2)": 178.8, "CCSD(T)": 175.4}, {"member": "BiH2(tBu)", "note": "The saddle is a singlet, and leads to products of that spin or to their complex. Reaching the triplet product needs a change of spin, and a saddle in that spin may lie lower. BiH has a degenerate ground state, whose spin–orbit lowering (about 30 kJ/mol to first order) is treated only roughly, and may be missed in part or wholly. Every method shares that error.", "ωB97M-V": 148.1, "PBE0-D3(BJ)": 141.3, "r²SCAN-D4": 138.2, "ωB97M(2)": 145.8, "CCSD(T)": 143.3}], "agreement": {"margin": 4.0, "all methods": {"on_each_member's_sign": {"agree": 6, "disagree": 0}, "on_each_pair's_order": {"agree": 10, "disagree": 2, "too_close_to_tell": 3}}, "PBE0-D3(BJ) against ωB97M-V": {"on_each_member's_sign": {"agree": 6, "disagree": 0}, "on_each_pair's_order": {"agree": 13, "disagree": 0, "too_close_to_tell": 2}, "mean_difference": -15.2, "mean_absolute_difference_as_percent_of_the_mean_size": 7.6, "mean_absolute_difference_in_changes_between_members_as_percent_of_their_mean_size": 30.3}, "r²SCAN-D4 against ωB97M-V": {"on_each_member's_sign": {"agree": 6, "disagree": 0}, "on_each_pair's_order": {"agree": 10, "disagree": 1, "too_close_to_tell": 4}, "mean_difference": -24.9, "mean_absolute_difference_as_percent_of_the_mean_size": 12.4, "mean_absolute_difference_in_changes_between_members_as_percent_of_their_mean_size": 48.7}, "ωB97M(2) against ωB97M-V": {"on_each_member's_sign": {"agree": 6, "disagree": 0}, "on_each_pair's_order": {"agree": 14, "disagree": 0, "too_close_to_tell": 1}, "mean_difference": 0.833, "mean_absolute_difference_as_percent_of_the_mean_size": 1.4, "mean_absolute_difference_in_changes_between_members_as_percent_of_their_mean_size": 10.7}, "CCSD(T) against ωB97M-V": {"on_each_member's_sign": {"agree": 6, "disagree": 0}, "on_each_pair's_order": {"agree": 14, "disagree": 0, "too_close_to_tell": 1}, "mean_difference": -8.68, "mean_absolute_difference_as_percent_of_the_mean_size": 4.5, "mean_absolute_difference_in_changes_between_members_as_percent_of_their_mean_size": 21.2}}}]}